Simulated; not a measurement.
{"formula": "K3Na3GeI8", "space_group": "R-3m", "property": "orbital make-up of the electronic states", "method": {"name": "r²SCAN+rVV10, with Löwdin's projections of the states", "program": "our DFT code", "known_error": "In our tests on 61 crystals, our DFT code and VASP agreed within 0.05 eV on a centre and 1 point on a share nine times in ten, but another choice of orbitals often changes a share by 10 to 60% of itself, and typically moves a centre by 0.1 eV, or by 0.3 for an early metal's d and 0.7 for a metal's p."}, "notes": ["Our DFT code projects the states on free atoms' orbitals, made orthogonal by Löwdin's method, and our own script averages over energy, so counts and shares are approximate.", "A shell's centre is the mean energy of the middle 80% of its filled states, over all its element's atoms, and its marks are the means around their 10% and 90% points. Its count includes its share of the bonds, so a formally empty shell has one too.", "Energies are from the valence-band top, and states are counted down to −17 eV. A shell may have gaps between its marks, so its centre is a mean and needn't be a level. Weight in a distant band can pull a mark far out, and the centre too.", "The shares of the highest filled and the lowest empty state are means over any states that are degenerate with them. Those within 0.3 eV can differ, since a flatter band nearby can outweigh that state.", "The rest of the states lies in shells that aren't named, such as most elements' outer s, or in no orbital, as between the atoms. Most metals' empty p shells aren't projected on, so their neighbours' counts and shares take in part of that weight.", "These states are calculated without spin–orbit coupling, which would split I 5p.", "The remaining notes are on the crystal's structure and ground state.", "The gap of a halide in r²SCAN+rVV10 is typically 25 to 35% too narrow, by our tests.", "With spin–orbit coupling a gap in r²SCAN+rVV10 is usually too narrow, so it needn't be nearer the real one than the gap without."], "structure": {"cell": {"a": 9.195, "c": 23.938}, "sites": [["K", "9d", 0.5, 0, 0.5], ["Na", "9e", 0.5, 0, 0], ["Ge", "3a", 0, 0, 0], ["I", "6c", 0, 0, 0.2585], ["I", "18h", 0.1589, 0.8411, 0.0713]], "relaxed_in": "r²SCAN+rVV10", "starting_structure": "a calculated one from the Alexandria database"}, "values": {"filled_shells": {"K 3p": {"electrons_per_atom": 6.0, "centre_eV": -12.96, "lower_mark_eV": -13.0, "upper_mark_eV": -12.8}, "Ge 4s": {"electrons_per_atom": 2.0, "centre_eV": -6.17, "lower_mark_eV": -8.5, "upper_mark_eV": -0.1}, "Ge 4p": {"electrons_per_atom": 1.8, "centre_eV": null, "lower_mark_eV": null, "upper_mark_eV": -1.7}, "I 5p": {"electrons_per_atom": 5.6, "centre_eV": -1.35, "lower_mark_eV": -2.5, "upper_mark_eV": -0.7}}, "shares_within_0.3_eV_of_the_valence_band_top_percent": {"I 5p": 80, "Ge 4s": 19, "the rest": 1}, "shares_within_0.3_eV_of_the_conduction_band_bottom_percent": {"Ge 4p": 60, "I 5p": 22, "the rest": 18}, "shares_of_the_highest_filled_state_percent": {"I 5p": 80, "Ge 4s": 19, "the rest": 1}, "shares_of_the_lowest_empty_state_percent": {"Ge 4p": 60, "I 5p": 20, "the rest": 19}}, "ground_state": {"method": "r²SCAN+rVV10", "program": "our DFT code", "energy_above_hull_meV_per_atom": 21, "magnetic_order": "none"}, "notes_on_the_results": {"notes": ["Part of Ge 4p lies far down, among the s bands, which pull its lower mark down to −9.5 eV, and can pull its centre too, which comes out at −2.99 eV, so neither is given as a value.", "The highest energy at which K 3p holds most of the states is −12.89 eV, and the next band begins 0.85 eV above that."]}, "run_times": {"this_property": ["Our DFT code, r²SCAN+rVV10 single point with density of states (15 atoms, 4×4×4 k-mesh, 8×8×8 k-mesh for the density of states): 78 s on 16 vCPUs (Intel Xeon)."]}}